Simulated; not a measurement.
{"formula": "HfTiNb", "space_group": "C2/m", "property": "plasma frequency and Fermi velocity", "method": {"name": "r²SCAN", "program": "The DFT code and BoltzTraP2 26.3.1", "known_error": "In our tests on 28 metals, its plasma frequencies missed the measured ones by 13% in the median and were mostly too high, most of all in the magnets Fe and FeSn, at 1.7 and 2.6 times the measured."}, "notes": ["BoltzTraP2 interpolated the bands from 1376 irreducible k-points. The sums over the Fermi surface are at 300 K, without spin–orbit coupling. The plasma frequency is Drude's, unscreened. All electrons are taken to have one mean free path λ, which isn't calculated. Correlations that make electrons heavier are left out."], "values": {"plasma_frequency_eV": 3.47, "rms_fermi_velocity_1e5_m_per_s": 2.92, "resistivity_times_mean_free_path_1e-16_ohm_m2": 12.8, "lowest_plasma_frequency_eV": 3.12, "highest_plasma_frequency_eV": 3.96, "resistivity_times_mean_free_path_along_best_axis_1e-16_ohm_m2": 10.4, "resistivity_times_mean_free_path_along_worst_axis_1e-16_ohm_m2": 15.4}, "structure": {"cell": {"a": 10.082, "b": 4.706, "c": 5.932, "beta": 124.72}, "sites": [["Hf", "4i", 0.1709, 0, 0.2619], ["Ti", "4i", 0.4667, 0, 0.2209], ["Nb", "4i", 0.1422, 0, 0.7426]], "relaxed_in": "r²SCAN", "starting_structure": "a calculated one from the Alexandria database"}, "ground_state": {"method": "r²SCAN", "program": "dft", "energy_above_hull_meV_per_atom": 69, "magnetic_order": "none"}, "notes_on_the_results": {"notes": ["The plasma frequency is 3.96 eV at 8° from c, 3.29 at 8° from the normal to the bc plane and 3.12 along b, with a root mean square of 3.47. On their own k-mesh, these sums have 1.04 states per eV and atom at the Fermi level.", "The resistivity times λ is 10.4 × 10⁻¹⁶ Ω m² at 16° from c, 13.9 at 16° from the normal to the bc plane and 15.4 along b, with a harmonic mean of 12.8."]}, "run_times": {"this_property": ["r²SCAN single point with band energies (6 atoms, 400 k-points, bands at 182 k-points): 39 s on 4 vCPUs (Intel Xeon).", "r²SCAN single point with band energies, 4 runs (6 atoms, 400 k-points): from 8 s to 16 s (both of those: bands at 320 k-points) on 16 vCPUs, summing to 46 s.", "BoltzTraP2, band interpolation and Boltzmann transport, 3 runs (6 atoms): from 4 s (6 bands, 182 irreducible k-points) to 13 s (7 bands, 1,376 irreducible k-points) on 4 vCPUs (AMD EPYC), summing to 22 s.", "Together these used 16 vCPU-minutes."]}}